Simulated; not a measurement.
{"material": "amorphous SiO₂/largely crystalline HfO₂ with an oxide layer of 75% Ga and 25% Tl", "family": "dipole layers between amorphous silica and largely crystalline hafnia", "design": {"dopant": "Tl", "codopant": "Ga", "share": 75}, "added_cations_1e14_per_cm2": {"Ga": 5.44, "Tl": 1.81}, "method": "Learned potentials made this structure. NEP89 quenched the two films, and PET-MAD relaxed them, and then, with every mass set to 25 u, melted the middle of the stack at 5000 K, held it at 3200 K for 4.5 ps, cooled it to 1400 K in 9 ps and then to 100 K, and relaxed it. r²SCAN at 500 eV (PAW, Γ point, dipole correction) then relaxed it for up to 12 steps, towards 0.12 eV/Å. Atoms tagged 0 stayed where the potentials put them, and those tagged 2 moved as one body. The undoped stacks' and crystalline oxides' values were calculated beforehand in the DFT code, with the same PAW files. A threshold shift is the vacuum step of a blank, which is the same stack with a layer of HfO₂, less this stack's.", "check_against_measurements": "This method missed its check: for six elements, differences between mean shifts were 0.32 V off, where 0.25 was allowed and predicting no change gives 0.44. That supports a large change's direction, and not its size. The other quantities are unchecked. No measured shift was compared for Ga. No measured shift was compared for Tl.", "limits": "There is no silicon channel, gate metal or fixed charge, and the layer was put at the interface by hand. The potentials have no explicit long-range electrostatics. PET-MAD's energies favour large dipoles more than r²SCAN's do, so it probably exaggerates differences between layers. The slab's free faces can set its gap. The melt's height is fixed by an assumed volume for each oxide, which the added thickness mostly repeats.", "note": "This is one small glass. Its step scatters from glass to glass by 0.6 to 1.2 V, depending on the layer, so only the mean of many is a prediction. A state's shares are as the DFT code divides it among the atoms, and another division would give other shares.", "zero_of_the_shifts": "The blank only adds HfO₂ to HfO₂, which should shift nothing, yet its vacuum step lies 0.26 ± 0.05 V from that of the stack with no layer, for an unknown cause. So the zero of these shifts is unsure by about that much, and those from the blank were mostly more negative than the measured ones.", "threshold_shift_of_all_cells_V": {"mean": -0.435, "standard_error": 0.077, "cells": 125, "mean_from_the_stack_with_no_layer": -0.174}, "r2SCAN": {"vacuum_step_hafnia_less_silica_eV": -1.299, "slab_gap_eV": 4.097, "highest_filled_state_shares": {"O": 0.7, "Si": 0.03, "Hf": 0.01, "Tl": 0.26, "Ga": 0.01}, "lowest_empty_state_shares": {"O": 0.41, "Si": 0.0, "Hf": 0.57, "Tl": 0.01, "Ga": 0.01}, "threshold_shift_V": -0.071, "largest_force_left_eV_per_angstrom": 0.079, "dopants": {"Ga": {"effective_coordination_number": 4.05, "oxygen_bond_angstrom": 1.877, "share_of_its_oxygens_on_Si": 0.53, "share_of_its_oxygens_on_Hf": 0.47}, "Tl": {"effective_coordination_number": 3.37, "oxygen_bond_angstrom": 2.649, "share_of_its_oxygens_on_Si": 0.86, "share_of_its_oxygens_on_Hf": 0.14}}, "Si_O_Si_bridges": 41, "oxygens_on_one_Si": 14, "O_O_bonds": 0}, "structure_from_the_learned_potentials": {"cell_angstrom": [10.5, 10.5, 29.0], "elements": "O O Si O O O O Si Si O O Si O O O Si O O Si Si Si O O Si O O O Si O O Si Si O O O O O Si Si O O O Si Si O O Si O O Si O O O O O O O O O Si O Si Si O O O O Si Si O O Si Hf O O O Hf Hf O O O Hf O Hf O Hf Hf O O Hf Hf O O O O Hf O O O O Hf Hf O Hf Hf O O O O O O O O O Hf Hf Hf Hf O O O O O Hf O O Hf O O O O Hf O O O Hf Hf O O O Hf O O O Tl Ga O O O O O O Tl O O Ga Ga O Ga O Ga Ga", "tags": "100010111010110001101101111100110011101101010001000101011110010100001000112212121111212222222122211212122112112211121222122111111112122211221221111111111111111111", "positions_angstrom": [[10.106, 3.248, 10.354], [0.514, 7.755, 8.221], [7.578, 5.099, 6.259], [5.448, 2.96, 7.613], [8.62, 1.136, 10.905], [6.96, 9.418, 6.042], [3.403, 4.682, 17.491], [9.114, 4.575, 10.559], [2.621, 0.52, 9.732], [1.35, 4.02, 5.675], [2.756, 9.409, 13.472], [0.034, 3.964, 6.659], [1.133, 1.163, 10.16], [5.149, 9.039, 12.465], [3.249, 5.728, 5.905], [6.077, 6.374, 8.513], [7.47, 6.648, 5.685], [9.718, 5.902, 9.806], [10.021, 1.626, 10.166], [3.808, 7.034, 6.669], [6.266, 3.431, 10.444], [7.71, 3.956, 9.933], [5.039, 7.69, 5.84], [1.266, 2.45, 15.027], [1.618, 6.199, 12.722], [7.348, 10.196, 13.508], [6.235, 1.842, 10.478], [5.532, 5.728, 11.641], [6.71, 7.757, 7.946], [0.316, 5.029, 7.851], [7.224, 0.653, 9.976], [3.585, 9.266, 12.082], [4.504, 6.445, 8.043], [2.979, 3.756, 7.746], [8.852, 5.013, 12.093], [3.342, 0.064, 11.117], [0.048, 9.41, 14.096], [4.164, 3.02, 8.57], [4.374, 5.073, 16.146], [1.537, 0.988, 14.364], [4.05, 3.232, 5.422], [1.804, 6.123, 9.939], [5.555, 2.891, 6.007], [1.522, 9.857, 14.457], [9.461, 0.794, 8.853], [3.743, 1.508, 8.979], [9.966, 0.881, 7.324], [6.769, 9.826, 10.72], [0.534, 10.145, 7.011], [2.902, 4.169, 6.155], [2.411, 9.718, 8.75], [6.087, 6.26, 10.156], [6.595, 4.036, 5.495], [6.275, 6.373, 12.9], [0.008, 2.388, 7.047], [2.112, 2.397, 16.389], [8.011, 8.226, 12.235], [3.92, 5.708, 11.644], [2.927, 8.044, 11.263], [0.559, 6.25, 8.862], [9.084, 4.483, 6.093], [6.776, 9.316, 12.265], [1.488, 8.949, 7.665], [4.819, 3.858, 9.775], [8.576, 0.774, 6.513], [6.12, 1.372, 5.832], [6.996, 5.216, 7.794], [7.029, 0.372, 6.768], [2.506, 6.485, 11.4], [2.605, 8.134, 6.779], [6.599, 0.377, 8.392], [6.583, 7.89, 6.322], [1.577, 1.898, 18.2], [2.903, 9.003, 19.914], [6.446, 5.583, 23.57], [1.527, 0.335, 21.764], [4.332, 3.9, 19.383], [2.638, 9.082, 22.046], [5.461, 5.72, 19.448], [9.304, 3.833, 21.565], [5.418, 8.863, 19.128], [1.546, 5.732, 17.983], [8.099, 0.367, 17.955], [9.632, 3.826, 19.514], [4.004, 2.085, 23.534], [1.547, 9.156, 18.158], [0.052, 0.331, 23.151], [4.057, 0.336, 21.57], [9.253, 2.084, 23.525], [2.641, 2.084, 22.054], [7.888, 5.582, 22.042], [9.251, 5.587, 23.521], [6.448, 9.078, 23.57], [10.186, 2.778, 15.322], [1.195, 2.083, 23.578], [5.303, 0.329, 23.155], [4.055, 3.832, 21.57], [0.187, 9.004, 19.635], [8.262, 8.934, 15.987], [6.774, 3.83, 21.763], [4.199, 7.289, 19.498], [5.301, 7.33, 23.148], [2.89, 7.45, 17.802], [5.302, 3.831, 23.156], [7.89, 2.082, 22.048], [8.168, 5.5, 19.835], [2.853, 5.578, 19.826], [1.524, 3.833, 21.764], [8.606, 5.494, 16.488], [5.626, 5.956, 16.674], [9.302, 7.331, 21.559], [6.774, 0.331, 21.76], [0.157, 5.732, 19.481], [5.822, 3.667, 17.954], [6.893, 1.998, 18.42], [0.049, 3.832, 23.153], [6.741, 9.235, 17.39], [2.638, 5.584, 22.048], [1.194, 5.585, 23.572], [9.306, 0.336, 21.563], [8.141, 2.053, 19.994], [4.052, 7.33, 21.564], [6.447, 2.079, 23.574], [4.409, 0.192, 19.389], [0.11, 2.025, 19.673], [2.877, 0.252, 18.132], [9.462, 0.25, 19.431], [0.072, 7.486, 17.561], [2.858, 2.418, 19.697], [7.761, 7.402, 18.012], [3.406, 6.238, 15.295], [0.049, 7.332, 23.145], [8.196, 9.105, 19.969], [1.521, 7.333, 21.753], [4.004, 9.08, 23.52], [7.888, 9.081, 22.04], [7.053, 5.358, 17.991], [5.375, 2.023, 19.797], [6.772, 7.332, 21.753], [1.196, 9.079, 23.57], [9.316, 7.412, 19.43], [9.253, 9.083, 23.516], [4.003, 5.585, 23.526], [8.372, 3.544, 17.926], [7.07, 3.569, 14.319], [9.93, 4.22, 16.365], [4.743, 3.911, 15.136], [0.365, 0.276, 17.822], [0.566, 3.848, 17.941], [5.643, 0.509, 17.771], [2.067, 9.121, 15.884], [0.872, 5.479, 15.944], [3.99, 2.4, 13.312], [5.222, 8.723, 16.241], [1.888, 3.593, 14.03], [9.118, 7.274, 16.224], [3.616, 8.006, 16.006], [9.045, 7.144, 14.343], [8.745, 9.098, 14.122], [5.997, 4.136, 11.88], [8.142, 6.507, 12.868], [1.86, 5.418, 14.346]]}, "structure_after_r2SCAN": {"cell_angstrom": [10.5, 10.5, 29.0], "elements": "O O Si O O O O Si Si O O Si O O O Si O O Si Si Si O O Si O O O Si O O Si Si O O O O O Si Si O O O Si Si O O Si O O Si O O O O O O O O O Si O Si Si O O O O Si Si O O Si Hf O O O Hf Hf O O O Hf O Hf O Hf Hf O O Hf Hf O O O O Hf O O O O Hf Hf O Hf Hf O O O O O O O O O Hf Hf Hf Hf O O O O O Hf O O Hf O O O O Hf O O O Hf Hf O O O Hf O O O Tl Ga O O O O O O Tl O O Ga Ga O Ga O Ga Ga", "tags": "100010111010110001101101111100110011101101010001000101011110010100001000112212121111212222222122211212122112112211121222122111111112122211221221111111111111111111", "positions_angstrom": [[10.087, 3.211, 10.365], [0.514, 7.755, 8.221], [7.578, 5.099, 6.259], [5.448, 2.96, 7.613], [8.595, 1.078, 10.898], [6.96, 9.418, 6.042], [3.154, 4.759, 17.167], [9.122, 4.553, 10.554], [2.61, 0.528, 9.712], [1.35, 4.02, 5.675], [2.665, 9.362, 13.336], [0.034, 3.964, 6.659], [1.123, 1.147, 10.166], [5.066, 8.923, 12.382], [3.249, 5.728, 5.905], [6.077, 6.374, 8.513], [7.47, 6.648, 5.685], [9.746, 5.89, 9.828], [10.003, 1.589, 10.182], [3.808, 7.034, 6.669], [6.265, 3.46, 10.42], [7.712, 3.973, 9.911], [5.039, 7.69, 5.84], [1.11, 2.517, 14.696], [1.478, 6.277, 12.488], [7.218, 10.226, 13.349], [6.236, 1.875, 10.465], [5.512, 5.746, 11.636], [6.71, 7.757, 7.946], [0.316, 5.029, 7.851], [7.186, 0.657, 9.968], [3.535, 9.234, 11.97], [4.504, 6.445, 8.043], [2.979, 3.756, 7.746], [8.839, 4.994, 12.08], [3.349, 0.079, 11.082], [-0.085, 9.584, 13.716], [4.164, 3.02, 8.57], [4.135, 5.169, 15.846], [1.467, 1.062, 14.041], [4.05, 3.232, 5.422], [1.869, 6.076, 9.814], [5.555, 2.891, 6.007], [1.38, 9.938, 14.185], [9.461, 0.794, 8.853], [3.743, 1.508, 8.979], [9.966, 0.881, 7.324], [6.616, 9.839, 10.638], [0.534, 10.145, 7.011], [2.902, 4.169, 6.155], [2.411, 9.718, 8.75], [6.087, 6.262, 10.155], [6.595, 4.036, 5.495], [6.279, 6.356, 12.9], [0.008, 2.388, 7.047], [1.926, 2.484, 16.076], [7.91, 8.232, 12.063], [3.9, 5.761, 11.639], [2.89, 8.062, 11.084], [0.559, 6.25, 8.862], [9.084, 4.483, 6.093], [6.659, 9.293, 12.153], [1.488, 8.949, 7.665], [4.813, 3.881, 9.756], [8.576, 0.774, 6.513], [6.12, 1.372, 5.832], [6.996, 5.216, 7.794], [7.029, 0.372, 6.768], [2.495, 6.506, 11.269], [2.605, 8.134, 6.779], [6.599, 0.377, 8.392], [6.583, 7.89, 6.322], [1.31, 1.965, 17.86], [2.639, 9.059, 19.555], [6.156, 5.652, 23.202], [1.237, 0.404, 21.396], [4.066, 3.972, 19.035], [2.348, 9.15, 21.678], [5.198, 5.774, 19.127], [9.014, 3.902, 21.198], [5.162, 8.914, 18.775], [1.285, 5.793, 17.668], [7.842, 0.452, 17.575], [9.352, 3.881, 19.159], [3.714, 2.154, 23.167], [1.3, 9.224, 17.836], [-0.238, 0.4, 22.784], [3.767, 0.404, 21.202], [8.963, 2.153, 23.158], [2.351, 2.153, 21.687], [7.598, 5.651, 21.674], [8.961, 5.656, 23.154], [6.158, 9.146, 23.203], [10.023, 2.807, 14.975], [0.905, 2.152, 23.21], [5.013, 0.398, 22.787], [3.765, 3.9, 21.203], [-0.095, 9.078, 19.292], [8.089, 8.964, 15.717], [6.484, 3.899, 21.396], [3.949, 7.346, 19.142], [5.012, 7.398, 22.781], [2.652, 7.511, 17.458], [5.012, 3.9, 22.788], [7.6, 2.15, 21.68], [7.891, 5.548, 19.481], [2.578, 5.654, 19.477], [1.235, 3.902, 21.397], [8.384, 5.541, 16.161], [5.36, 6.075, 16.395], [9.012, 7.4, 21.191], [6.484, 0.4, 21.393], [-0.122, 5.778, 19.148], [5.557, 3.744, 17.612], [6.608, 2.063, 18.058], [-0.24, 3.901, 22.786], [6.506, 9.3, 17.062], [2.348, 5.653, 21.681], [0.904, 5.654, 23.204], [9.016, 0.405, 21.196], [7.853, 2.123, 19.626], [3.762, 7.399, 21.197], [6.157, 2.148, 23.207], [4.152, 0.248, 19.032], [-0.168, 2.085, 19.326], [2.618, 0.332, 17.802], [9.19, 0.323, 19.061], [-0.137, 7.53, 17.261], [2.573, 2.508, 19.348], [7.513, 7.443, 17.681], [3.174, 6.316, 14.99], [-0.241, 7.401, 22.778], [7.905, 9.178, 19.586], [1.231, 7.402, 21.386], [3.714, 9.149, 23.153], [7.598, 9.15, 21.673], [6.8, 5.418, 17.654], [5.096, 2.083, 19.436], [6.482, 7.4, 21.385], [0.906, 9.148, 23.203], [9.059, 7.48, 19.093], [8.964, 9.152, 23.148], [3.713, 5.654, 23.158], [8.108, 3.59, 17.553], [6.898, 3.63, 14.211], [9.699, 4.245, 16.02], [4.53, 4.014, 14.841], [0.112, 0.338, 17.478], [0.298, 3.901, 17.607], [5.377, 0.559, 17.424], [1.813, 9.203, 15.633], [0.642, 5.509, 15.642], [3.887, 2.408, 13.09], [4.994, 8.806, 15.901], [1.724, 3.658, 13.702], [8.942, 7.311, 15.952], [3.388, 8.086, 15.673], [9.112, 7.237, 14.111], [8.66, 9.171, 13.901], [5.969, 4.152, 11.851], [8.13, 6.54, 12.735], [1.655, 5.463, 14.083]]}, "run_times": ["melt and quench of 2 cells with the learned potential PET-MAD, 64 runs (162 atoms): 3,101 to 7,456 s each on 4 vCPUs (AMD EPYC, Intel Xeon).", "r²SCAN relaxation, 126 runs (162 atoms): 112 to 1,014 s each on 16 vCPUs (AMD EPYC, Intel Xeon).", "HSE06 single point, 4 runs (162 atoms): 435 to 557 s each on 16 vCPUs (AMD EPYC)."]}